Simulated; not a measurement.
{"material": "amorphous Hf₄₅Y₂₈Al₂₇ oxide", "nominal_atomic_percent": {"Al": 9.91, "Hf": 16.51, "O": 63.3, "Y": 10.28}, "how_its_cells_were_made": "The learned potential PET-MAD-S 1.6 cooled 6 melts of about 99 atoms (starting temperature 4300 to 4500 K) at 94 to 99 K/ps, with its pressure corrected to DFT's, to 45% of their starting temperature, and then to 300 K in a few ps. VASP, in r²SCAN+rVV10 without spin, then relaxed each glass's atoms and volume at 0 K. Springs kept the hot anions from pairing. So fast a quench leaves more disorder than a real glass has, and the composition may really crystallise or unmix.", "cell": "Number 2 of 6. One cell's values scatter about the glass's.", "atoms_in_the_cell": {"Al": 10, "Hf": 17, "O": 64, "Y": 10}, "structure": {"method": "A learned potential's quench, last relaxed in r²SCAN+rVV10 by our DFT code.", "cubic_cell_side_angstrom": 10.828, "positions_angstrom": {"Al": [[6.51, 5.47, 4.93], [8.86, 9.5, 8.89], [2.46, 2.88, 0.76], [8.85, 8.68, 6.08], [1.81, 5.8, 7.54], [7.52, 0.52, 6.64], [9.11, 2.18, 4.31], [7.37, 2.2, 2.16], [9.75, 6.74, 8.22], [9.21, 5.69, 0.09]], "Hf": [[1.88, 2.04, 4.31], [6.69, 10.19, 0.55], [1.1, 9.06, 7.49], [5.39, 2.27, 4.93], [3.85, 5.58, 9.82], [0.59, 0.52, 9.84], [1.17, 8.26, 0.38], [6.43, 9.83, 3.77], [0.44, 3.9, 9.77], [6.18, 4.64, 7.79], [3.86, 9.86, 9.9], [3.18, 5.13, 4.51], [4.22, 10.65, 6.77], [1.05, 5.58, 2.28], [3.61, 0.02, 2.38], [8.69, 2.13, 9.46], [4.32, 7.68, 6.5]], "O": [[4.56, 3.72, 8.35], [6.52, 2.95, 0.87], [3.49, 1.49, 5.8], [3.27, 6.72, 8.01], [1.3, 0.34, 7.8], [10.74, 1.31, 4.15], [4.0, 0.76, 8.68], [8.04, 0.8, 4.95], [10.72, 6.49, 3.71], [5.27, 8.75, 10.81], [10.27, 8.36, 8.76], [9.72, 0.14, 8.89], [7.46, 0.39, 2.15], [1.87, 9.35, 9.45], [2.55, 4.7, 6.36], [5.87, 1.03, 6.57], [0.03, 5.36, 8.19], [0.97, 7.17, 6.69], [8.12, 5.78, 4.39], [5.1, 6.0, 0.72], [10.76, 6.48, 0.58], [1.91, 2.11, 10.09], [7.91, 9.06, 10.26], [7.22, 0.84, 10.06], [5.18, 0.71, 3.61], [6.54, 3.02, 3.47], [7.05, 8.74, 2.08], [1.32, 4.2, 3.87], [5.85, 6.38, 6.36], [3.2, 7.13, 4.89], [9.4, 4.05, 10.41], [10.22, 9.17, 3.06], [9.43, 3.28, 5.56], [4.54, 9.1, 8.13], [3.03, 5.47, 2.44], [1.7, 7.65, 2.25], [8.39, 1.69, 7.52], [4.81, 0.41, 0.48], [7.15, 3.44, 8.99], [10.48, 9.53, 6.08], [2.2, 4.61, 8.98], [1.21, 2.5, 6.08], [2.17, 10.71, 3.75], [9.02, 2.41, 2.61], [8.07, 6.15, 1.29], [9.04, 7.02, 6.65], [10.71, 2.47, 8.57], [5.33, 9.36, 5.59], [10.09, 1.55, 0.17], [3.86, 3.25, 4.06], [4.67, 9.2, 2.95], [2.85, 9.55, 0.95], [5.64, 6.11, 9.03], [2.68, 9.31, 6.27], [3.92, 3.69, 0.22], [5.2, 5.64, 3.79], [8.55, 6.38, 9.43], [7.88, 8.72, 4.65], [2.74, 7.0, 10.71], [0.21, 10.01, 0.52], [6.22, 3.93, 5.88], [1.15, 4.06, 0.89], [8.01, 9.71, 7.29], [2.6, 1.85, 2.13]], "Y": [[5.17, 4.25, 2.06], [10.03, 5.29, 5.42], [8.73, 7.45, 2.98], [3.95, 7.48, 1.85], [5.42, 2.24, 9.94], [2.61, 2.59, 7.71], [1.15, 8.66, 4.25], [6.78, 7.12, 10.61], [10.01, 0.33, 2.16], [10.41, 1.24, 6.65]]}}, "density": {"method": "The volume that VASP's r²SCAN+rVV10 gave after the learned potential's quench.", "known_error": "It was 4% from the measured density (root mean square) in 45 oxide glasses and dense films.", "g_per_cm3": 6.82}, "thermal_conductivity": {"method": "Calculated by the harmonic theory of Allen and Feldman, in r²SCAN+rVV10 without spin, by our plane-wave PAW DFT code. That relaxed the cell's atoms again at its volume, to 0.003 eV/Å, and found its force constants by perturbation theory, at 500 eV and Γ. They were interpolated to 4×4×4 wavevectors, with the long-ranged forces of the Born charges. A mode's diffusivity sums its couplings to the others by the heat flux, and we gave that sum's delta function a Gaussian's standard deviation of 1.2 meV, which is four spacings of the lower half of the modes. The modes have Bose–Einstein statistics, and the structure is frozen at every temperature. Anharmonicity, the long free paths of sound waves, any electrons' heat and a film's interfaces are left out.", "known_error": "It usually reads low, and it failed its check on films. For about 55 bulk oxide glasses at room temperature, it gave a median 0.8 of the measured value, and 0.65 to 1.1 for eight in ten. About a quarter of those were measured as diffusivities, which we multiplied by our own heat capacities. For 19 oxide and nitride films the median was 0.8 too, but that range was 0.5 to 1.6, and it predicted the changes between one laboratory's films no better than assuming none. In–Zn and In–Ga–Zn oxides read 0.45 to 0.75, and no oxide of Hf or Zr could be checked. Other temperatures are nearly unchecked, and the cold values can be much lower still, as Si₃N₄'s was at 100 K.", "at_300_k_w_per_m_k": 0.825, "along_x_y_and_z_at_300_k_w_per_m_k": [0.804, 0.828, 0.843], "by_temperature_w_per_m_k": {"100 K": 0.396, "150 K": 0.557, "200 K": 0.677, "250 K": 0.763, "300 K": 0.825, "400 K": 0.902, "500 K": 0.945, "600 K": 0.97}}, "dielectric_response": {"method": "Perturbation theory in r²SCAN+rVV10 by our DFT code, on a shifted 2×2×2 mesh, with the ions' part from the harmonic modes at Γ. One soft mode can dominate that part in a cell.", "known_error": "These weren't themselves checked against measurements. In 356 oxide cells both constants were a median 2% above those of a method in VASP, whose static constant erred by about 25% against measured oxides. That one was 1.6 to 1.8 times too high for five of nine films with much La or Zr, and only 0.4 to 0.6 of the four highest measured constants, those of Nb₂O₅, SrTa₂O₆, LaLuO₃ and a bismuth borate.", "electronic_dielectric_constant": 3.85, "static_dielectric_constant": 16.1, "mean_born_charges_e": {"Al": 2.81, "Hf": 4.74, "O": -2.29, "Y": 3.79}}, "run_times": ["r²SCAN+rVV10 relaxation, perturbation theory with a field and Allen–Feldman sums in our DFT code (101 atoms): 770 s on 16 vCPUs (AMD EPYC)."]}